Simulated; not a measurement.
{"molecule": "La(OH)2", "what": "The cross section and rate for the ionisation of dihydroxolanthanum by electrons, with its polarisability, in the gas", "formula": "H2LaO2", "ligands": {"OH": "hydroxo"}, "about": "Each species is calculated as one molecule in vacuum, in its lowest form found. Molecules are chosen to fill series, and some have never been made.", "series": ["The ions of M(OH)2, in the gas", "The ions of LaX2, in the gas", "The ions of La(OH)ₙ, in the gas"], "method": {"structure": "The lowest form found of the neutral, a doublet, from starts that the learned potential OrbMol-v2 proposed. It was relaxed in ωB97X-D3(BJ), in PySCF.", "cross_section": "The binary-encounter-Bethe (BEB) model of Kim and Rudd (Phys. Rev. A 50, 3954), a formula with no fitted constant, on the binding and kinetic energies of Hartree–Fock orbitals from PySCF 2.15.1. Those are in def2-TZVP. The level with the largest share (98%) of the orbital that ωB97X-D3(BJ)'s ion lacks is moved to ωB97M-V's vertical ionisation energy, as is any that lies above that, and the others keep Hartree–Fock's energies, which are often too deep. The rates depend strongly on those levels, so they're rougher than the peak. It's the total over all the ions that a collision gives, but leaves out excitation followed by autoionisation. Orbitals of like energies are listed together. Atoms beyond Ne have that basis uncontracted, and SBKJC core potentials, after Huo and Kim (Chem. Phys. Lett. 319, 576). Ionisation from those cores is left out.", "on_G₀W₀'s_levels": "The same sum, on ωB97X-D3(BJ)'s orbitals in that basis, with their binding energies from PySCF's G₀W₀ (density-fitted, by analytic continuation), and with no level moved. Each estimates a band of the photoelectron spectrum, without spin–orbit coupling, though beyond about 20 eV a real band often breaks up into satellites. Levels that DFT puts deeper than 40 eV only keep DFT's energies, and are marked so. A level's make-up is Löwdin's, in the free atoms' orbitals. Each spin has levels of its own, which only roughly stand for the ion's multiplets.", "dipole_and_polarisability": "ωB97M-V without its VV10 term, in PySCF, with all electrons in x2c-TZVPPall and diffuse functions. The polarisability is the electronic part alone, from the dipole in small static fields."}, "checks_against_measurements": ["On 1 measured peak cross section of a transition metal's compound, BEB on Hartree–Fock's levels is off by 0.30 Å² (2.0%), but that is too few to judge. BEB on G₀W₀'s levels is off by 9.7%.", "The rates, and the cross sections away from the peak, aren't checked.", "On 23 measured first photoelectron bands of transition metals' compounds (mostly closed shells), G₀W₀ is off by a mean of 0.25 eV (2.6%) and at most 0.7 eV, which passes the limit of 5% that was set beforehand. Their deeper levels aren't checked.", "On 16 measured polarisabilities (of hydrides, halides, three metallocenes and OsO4), ωB97M-V is off by a mean of 0.31 Å³ (3.6%), which passes the limit of 6% that was set beforehand, as do its trends. It had no case like this one, so this counts as unchecked."], "vertical_ionisation_energy_eV": {"ωB97M-V": 5.0, "PBE0-D3(BJ)": 5.14, "r²SCAN-D4": 5.09, "B2GP-PLYP-D3(BJ)": 5.12, "CCSD(T)": 5.1}, "Hartree–Fock_orbitals_[binding_eV,kinetic_eV,electrons]": [[5.0, 6.8, 1, "moved to the ionisation energy"], [12.6, 56.0, 6], [12.8, 54.2, 2], [16.2, 54.0, 2], [17.0, 52.9, 2], [27.6, 32.3, 2], [27.8, 28.5, 2], [28.0, 24.4, 2], [34.8, 68.1, 4], [48.9, 17.3, 2], [558.1, 794.4, 4]], "BEB_cross_section_Å²": {"8 eV": 2.22, "10 eV": 3.16, "12 eV": 3.76, "15 eV": 4.78, "20 eV": 6.32, "30 eV": 8.11, "50 eV": 9.59, "70 eV": 9.81, "100 eV": 9.41, "200 eV": 7.45, "500 eV": 4.41, "1000 eV": 2.69}, "its_peak": {"eV": 66, "Å²": 9.82}, "BEB_rate_coefficient_for_Maxwellian_electrons_m³_per_s": {"kT = 2 eV": {"value": 4.6e-15, "with_the_methods'_highest_and_lowest_ionisation_energies": [4.1e-15, 4.6e-15]}, "kT = 3 eV": {"value": 1.4e-14, "with_the_methods'_highest_and_lowest_ionisation_energies": [1.3e-14, 1.4e-14]}, "kT = 5 eV": {"value": 3.9e-14, "with_the_methods'_highest_and_lowest_ionisation_energies": [3.7e-14, 3.9e-14]}, "kT = 10 eV": {"value": 1.1e-13, "with_the_methods'_highest_and_lowest_ionisation_energies": [1e-13, 1.1e-13]}}, "on_G₀W₀'s_levels": {"G₀W₀_levels_[binding_eV,kinetic_eV,electrons,make-up]": [[5.2, 8.5, 1, "70% La 6s"], [10.9, 56.6, 6, "92% O 2p"], [11.1, 54.6, 2, "88% O 2p"], [14.7, 56.0, 2, "61% O 2p"], [15.4, 54.6, 2, "68% O 2p"], [25.0, 37.8, 2, "68% La 5p"], [25.4, 32.6, 2, "82% La 5p"], [25.6, 24.4, 2, "99% La 5p"], [29.6, 63.8, 4, "65% O 2s"], [43.9, 17.4, 2, "97% La 5s", "DFT's"], [521.7, 793.9, 4, "100% O 1s", "DFT's"]], "BEB_cross_section_Å²": {"8 eV": 1.75, "10 eV": 2.61, "12 eV": 3.47, "15 eV": 4.9, "20 eV": 6.84, "30 eV": 9.06, "50 eV": 10.9, "70 eV": 11.2, "100 eV": 10.7, "200 eV": 8.46, "500 eV": 4.99, "1000 eV": 3.03}, "its_peak": {"eV": 67, "Å²": 11.2}, "BEB_rate_coefficient_for_Maxwellian_electrons_m³_per_s": {"kT = 2 eV": 3.7e-15, "kT = 3 eV": 1.2e-14, "kT = 5 eV": 3.8e-14, "kT = 10 eV": 1.2e-13}, "agreement": "Its first level, at 5.20 eV, is 4% above ωB97M-V's vertical ionisation energy. Its peak is 14% above that on Hartree–Fock's levels, and its rate at kT = 3 eV is 12% below theirs."}, "in_ωB97M-V": {"dipole_moment_D": 0.18, "mean_polarisability_Å³": 25.7}, "atoms_in_ωB97X-D3(BJ)_Å": "La 0.000 0.000 0.000; O -0.462 -1.995 -0.649; H -0.445 -2.920 -0.886; O 2.013 0.295 0.689; H 2.931 0.205 0.936", "run_times": ["ωB97X-D3(BJ) relaxations of a neutral species, with its vibrations, and its single points in four functionals and with spin–orbit coupling, and its ions at that structure, its Hartree–Fock orbitals and its dipole in small fields, in PySCF (5 atoms): 314 s on 4 vCPUs (AMD EPYC).", "ωB97X-D3(BJ) single points of a neutral and its cation, with the neutral's Hartree–Fock orbitals and G0W0 levels, in PySCF (5 atoms): 22 s on 4 vCPUs (AMD EPYC)."]}